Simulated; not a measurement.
{"material": "amorphous As₃₇Ge₂₈Se₃₅", "family": "selector and phase-change alloys", "design": {"base": "Se", "second": "Ge", "second_percent": 28, "third": "As", "third_percent": 37, "fourth": null, "fourth_percent": 0}, "nominal_atomic_percent": {"As": 37.0, "Ge": 28.0, "Se": 35.0}, "method": "One cell of this glass, which learned potentials quenched from the melt and DFT then relaxed. One cell's values scatter about the glass's. The melts were cooled under a load, which was chosen to bring six trial glasses near their measured densities. So fast a quench leaves more disorder than a real glass has, and the composition may really crystallise or unmix. VASP then calculated the cells in r²SCAN+rVV10 at one k-point, without spin. A cell counts as relaxed if no force is over 0.15 eV/Å. A learned potential proposes how the ions follow a strain or a field, and directions in which it slides are pinned. That can leave one cell's modulus a fifth too high. The moduli are Voigt's averages, an upper bound. Neighbours are counted within 0.4 Å of the sum of their covalent radii but not across four-membered rings, and their means are over the atoms. The mean bond length averages each kind of bond's median. The formation energy is from the elements' crystals and molecules, whose runs had their own cutoff and k-meshes, with no correction. The electrons' responses are plain r²SCAN's. The spectrum is of independent electrons on a finer mesh, with the empty bands raised by HSE06's shift. Tauc's line is fitted where α is 100,000 to 400,000 per cm. The index is at 1550 nm, from that spectrum alone. The index leaves out the defects' absorption, below the Tauc gap or under 0.25 eV in r²SCAN. A nearly gapless cell's index can be a fifth from the others'.", "check_against_measurements": {"summary": "Against measurements on chalcogenide films and glasses, this method's mean error, and its root-mean-square error in a change, were: density 3% low and 4% (32 cases, and 1 with no value); Young's modulus 14% low and 20% (32 cases); index 7% high and 11% (18 cases); dielectric constant κ 4% high and 24% (8 cases, and 2 with no value); Tauc gap 22% low and 29% (27 cases). Over amorphous materials of all sorts, they were 1% high and 2% for 50 bond lengths, and 1% high and 13% for 53 coordination numbers. Between like materials the Tauc gap did no better than predicting no change. There were too few cases to judge dielectric constant κ. No formation energy or thermal conductivity was compared.", "properties": {"density": {"bar": "met", "least_change_taken_as_resolved": "10%"}, "Young's modulus": {"bar": "missed, with an error in a change of 20%, against a bar of 13% and 44% for predicting no change", "least_change_taken_as_resolved": "22%"}, "refractive index": {"bar": "missed, with an error in a change of 11%, against a bar of 3.5% and 22% for predicting no change", "least_change_taken_as_resolved": "13%"}, "mean bond length": {"bar": "missed, with an error in a change of 2.7% among films, against a bar of 2% and 22% for predicting no change", "least_change_taken_as_resolved": "4%"}, "mean coordination number": {"bar": "missed, with an error in a change of 13% (15% among films), against a bar of 10% and 69% for predicting no change", "least_change_taken_as_resolved": "17%"}}, "failed": {"Tauc gap, between like materials": "an error in a change of 29%, against a bar of 9% and 24% for predicting no change"}}, "atoms_in_the_cell": {"As": 36, "Ge": 27, "Se": 34}, "density_g_per_cm3": 4.659, "youngs_modulus_gpa": 26.363, "mean_coordination": 2.928, "mean_bond_length_angstrom": 2.448, "formation_energy_ev_per_atom": -0.039, "static_dielectric_constant": 14.215, "refractive_index": 3.383, "tauc_gap_ev": 1.025, "bulk_modulus_gpa": 19.754, "shear_modulus_gpa": 10.317, "electronic_dielectric_constant": 10.094, "hse06_gap_between_levels_at_gamma_ev": 1.009, "failures": [], "structure_from_the_learned_potential": {"cubic_cell_side_angstrom": 13.846, "positions_angstrom": {"As": [[0.451, 9.149, 9.848], [5.264, 9.658, 2.188], [8.214, 13.58, 10.476], [5.309, 5.174, 10.371], [12.871, 6.211, 0.587], [4.461, 8.185, 9.478], [5.796, 1.938, 12.513], [7.752, 10.004, 1.927], [0.369, 6.902, 8.808], [9.343, 0.155, 12.699], [5.149, 12.111, 1.781], [11.344, 0.887, 11.317], [12.754, 8.679, 11.775], [10.138, 0.709, 9.173], [12.174, 6.304, 11.373], [4.749, 2.933, 7.711], [8.236, 9.623, 5.94], [6.429, 7.344, 10.804], [5.252, 10.27, 8.435], [0.348, 8.222, 13.748], [3.769, 2.64, 11.279], [0.769, 4.886, 6.333], [3.405, 12.441, 0.045], [11.66, 6.618, 8.973], [5.353, 5.307, 7.902], [6.997, 2.139, 8.425], [11.365, 5.623, 5.379], [0.568, 5.4, 10.781], [12.122, 4.199, 8.816], [12.431, 3.627, 6.41], [2.691, 8.818, 11.062], [7.797, 8.722, 13.601], [11.045, 7.306, 1.858], [4.815, 13.029, 6.506], [3.396, 0.417, 10.291], [13.593, 6.627, 4.877]], "Ge": [[6.874, 3.218, 10.662], [9.007, 11.278, 9.908], [4.894, 9.144, 6.267], [7.28, 11.691, 4.735], [13.25, 11.371, 5.856], [10.494, 11.802, 12.99], [1.554, 3.234, 4.681], [2.394, 2.844, 13.335], [3.111, 6.451, 8.087], [9.878, 1.123, 2.242], [5.505, 2.616, 5.401], [4.818, 13.454, 12.113], [10.552, 5.186, 3.077], [1.098, 0.43, 11.011], [4.874, 3.238, 1.899], [12.026, 12.377, 11.198], [8.221, 4.257, 0.849], [1.804, 6.833, 12.344], [7.725, 3.005, 4.213], [0.242, 5.644, 2.671], [7.678, 9.77, 8.371], [3.996, 10.421, 12.596], [9.925, 3.177, 9.216], [11.881, 12.044, 2.73], [2.79, 5.289, 0.14], [10.495, 9.324, 4.678], [0.409, 0.16, 7.096]], "Se": [[8.111, 7.523, 9.122], [10.153, 11.806, 4.374], [9.369, 9.898, 11.974], [11.315, 11.195, 9.247], [8.116, 5.298, 3.288], [1.307, 11.805, 7.255], [7.133, 12.747, 7.032], [0.299, 1.922, 12.743], [9.687, 1.838, 4.668], [4.531, 11.12, 4.922], [2.459, 6.353, 2.269], [0.494, 12.045, 11.531], [5.852, 11.373, 11.375], [4.067, 4.089, 4.111], [3.313, 1.566, 1.314], [6.72, 7.888, 5.359], [5.201, 0.458, 4.464], [4.556, 8.585, 0.139], [0.233, 3.25, 2.722], [12.242, 0.386, 2.042], [10.604, 3.45, 1.328], [8.352, 3.924, 7.568], [2.942, 7.849, 6.059], [7.418, 12.157, 0.908], [12.077, 9.46, 6.593], [0.02, 11.047, 3.573], [9.051, 3.949, 11.333], [12.168, 13.48, 6.134], [7.001, 2.078, 2.022], [5.174, 5.042, 0.347], [1.964, 1.034, 5.465], [9.357, 6.915, 0.132], [0.095, 1.46, 9.073], [11.26, 10.54, 0.985]]}}, "structure_relaxed_by_dft": {"cubic_cell_side_angstrom": 13.781, "positions_angstrom": {"As": [[0.37, 9.226, 9.942], [4.999, 9.641, 2.243], [8.14, 13.435, 10.279], [5.287, 5.192, 10.147], [12.985, 6.177, 0.642], [4.401, 8.144, 9.398], [5.733, 1.999, 12.416], [7.482, 9.751, 2.064], [0.348, 7.017, 8.758], [9.012, 13.781, 12.594], [5.058, 12.156, 1.699], [11.124, 0.883, 11.541], [12.611, 8.65, 11.857], [10.227, 0.708, 9.248], [12.095, 6.25, 11.368], [4.913, 2.936, 7.51], [8.051, 9.648, 5.804], [6.398, 7.351, 10.745], [5.155, 10.251, 8.349], [0.363, 8.286, 13.779], [3.645, 2.825, 11.329], [0.948, 4.686, 6.238], [3.292, 12.528, 13.763], [11.614, 6.607, 8.951], [5.478, 5.347, 7.676], [7.144, 2.173, 8.301], [11.472, 5.499, 5.439], [0.611, 5.495, 10.725], [12.238, 4.186, 8.863], [12.534, 3.541, 6.452], [2.657, 8.892, 11.002], [7.281, 7.803, 0.777], [11.195, 7.084, 2.039], [4.871, 13.113, 6.381], [3.186, 0.674, 10.222], [13.663, 6.557, 4.965]], "Ge": [[6.846, 3.273, 10.516], [9.044, 11.157, 9.788], [4.732, 9.167, 6.179], [7.302, 11.771, 4.5], [13.078, 11.152, 5.84], [10.127, 11.531, 12.866], [1.89, 3.088, 4.459], [2.352, 2.929, 13.425], [3.063, 6.275, 7.949], [9.954, 1.055, 1.892], [5.795, 2.69, 5.245], [4.657, 13.561, 11.944], [10.833, 4.833, 3.108], [0.949, 0.515, 11.133], [5.078, 3.401, 1.908], [11.887, 12.324, 11.367], [8.444, 4.482, 0.708], [1.817, 6.948, 12.319], [7.954, 2.82, 4.011], [0.34, 5.536, 2.738], [7.607, 9.799, 8.239], [3.941, 10.535, 12.506], [10.024, 3.189, 9.233], [11.682, 11.812, 2.586], [2.837, 5.334, 0.124], [10.311, 9.222, 4.63], [0.401, 13.76, 7.202]], "Se": [[7.895, 7.508, 8.897], [10.083, 11.768, 4.375], [8.941, 9.808, 11.744], [11.397, 11.332, 9.241], [8.398, 5.138, 3.302], [1.184, 11.478, 7.28], [7.221, 12.84, 6.823], [0.237, 2.052, 12.873], [9.934, 1.656, 4.352], [4.425, 11.174, 4.848], [2.586, 6.213, 2.322], [0.42, 12.08, 11.87], [5.708, 11.533, 11.223], [4.879, 4.532, 4.008], [3.306, 1.845, 1.567], [6.54, 7.921, 5.232], [5.116, 0.591, 4.305], [4.39, 8.679, 0.104], [13.712, 3.209, 2.861], [12.28, 0.115, 1.746], [10.706, 3.391, 1.05], [8.593, 3.936, 7.468], [2.767, 7.895, 6.071], [7.232, 12.03, 0.812], [11.802, 9.323, 6.632], [13.579, 10.684, 3.512], [8.976, 4.094, 11.237], [12.15, 13.342, 6.051], [7.036, 2.014, 1.874], [5.221, 5.015, 0.136], [2.027, 1.138, 5.99], [9.52, 6.92, 0.281], [13.44, 1.139, 9.231], [10.774, 10.275, 1.0]]}}, "run_times": ["melt and quench on a learned NEP in LAMMPS, and an anneal on PET-MAD-S 1.6, 6 runs (97 to 103 atoms): 1,687 to 1,845 s each on 4 vCPUs (AMD EPYC).", "r²SCAN+rVV10 relaxation in VASP, 6 runs (97 to 103 atoms): 539 to 2,002 s each on 16 vCPUs (AMD EPYC, Intel Xeon).", "r²SCAN response to a field in VASP, 4 runs (97 to 103 atoms): 1,143 to 4,625 s each on 16 vCPUs (AMD EPYC, Intel Xeon).", "r²SCAN+rVV10 force constants in VASP, 4 runs (97 to 103 atoms): 400 to 812 s each on 16 vCPUs (AMD EPYC).", "r²SCAN+rVV10 elastic constants in VASP, 6 runs (97 to 103 atoms): 691 to 1,659 s each on 16 vCPUs (AMD EPYC, Intel Xeon).", "HSE06 levels in VASP, 4 runs (97 to 103 atoms): 132 to 413 s each on 16 vCPUs (AMD EPYC, Intel Xeon).", "r²SCAN optical spectrum in VASP, 4 runs (97 to 103 atoms): 588 to 1,011 s each on 16 vCPUs (AMD EPYC)."]}